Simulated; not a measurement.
{"formula": "NbMnRu2", "space_group": "Fm-3m", "property": "Bader charges", "method": {"name": "r²SCAN, with Bader's analysis of the density", "program": "our DFT code", "known_error": "In our tests on over 100 crystals, our DFT code's and VASP's mean charges of an element differed by 0.01 e in the median, and by about 0.3 e at most, in perchlorates, where our DFT code's match a calculation with all the electrons."}, "notes": ["A Bader charge is not an oxidation state: in a salt it's usually smaller, and in an alloy it also counts how the atoms share the space.", "Our own script averages the atoms' charges, and gives any maximum of the density on a bond between two like atoms of a non-metal or metalloid to those atoms.", "Electrons between the atoms, as in an electride, count as an atom's unless the density has a maximum there.", "The remaining notes are on the crystal's structure and ground state.", "r²SCAN can give a metal moments that are too large, or that the real one lacks, and can choose the wrong order."], "caution": "The crystal's structure or ground state is in some doubt; see the notes after the results.", "values": {"mean_charges_e": {"Nb": 1.26, "Mn": 0.67, "Ru": -0.96}, "mean_basin_volumes_Å3": {"Nb": 12.7, "Mn": 10.8, "Ru": 17.9}}, "structure": {"cell": {"a": 6.186}, "sites": [["Nb", "4a", 0, 0, 0], ["Mn", "4b", 0.5, 0.5, 0.5], ["Ru", "8c", 0.25, 0.25, 0.25]], "relaxed_in": "r²SCAN", "starting_structure": "a calculated one from the Materials Project"}, "ground_state": {"method": "r²SCAN", "program": "our DFT code", "energy_above_hull_meV_per_atom": 0, "magnetic_order": "antiferromagnetic", "kind_of_order_is_decided_in_this_method": false}, "notes_on_the_results": {"notes": ["The remaining notes are on the crystal's structure and ground state.", "The magnetic order is undecided, since the lowest states are too close to rank with confidence.", "In its magnetic order, a distortion strains the crystal by up to 0.5%, which is averaged out in the structure that is given."]}, "run_times": {"this_property": ["Our DFT code, r²SCAN single point with Bader charges (8 atoms, 2,048 k-points, spin-polarised): 34 s on 16 vCPUs (AMD EPYC)."]}}